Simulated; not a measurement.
{"material": "amorphous SiO₂/largely crystalline HfO₂ with an oxide layer of 75% Sc and 25% Ge", "family": "dipole layers between amorphous silica and largely crystalline hafnia", "design": {"dopant": "Ge", "codopant": "Sc", "share": 75}, "added_cations_1e14_per_cm2": {"Ge": 1.81, "Sc": 5.44}, "method": "Learned potentials made this structure. NEP89 quenched the two films, and PET-MAD relaxed them, and then, with every mass set to 25 u, melted the middle of the stack at 5000 K, held it at 3200 K for 4.5 ps, cooled it to 1400 K in 9 ps and then to 100 K, and relaxed it. r²SCAN at 500 eV (PAW, Γ point, dipole correction) then relaxed it for up to 12 steps, towards 0.12 eV/Å. Atoms tagged 0 stayed where the potentials put them, and those tagged 2 moved as one body. The undoped stacks' and crystalline oxides' values were calculated beforehand in the DFT code, with the same PAW files. A threshold shift is the vacuum step of a blank, which is the same stack with a layer of HfO₂, less this stack's.", "check_against_measurements": "This method missed its check: for six elements, differences between mean shifts were 0.32 V off, where 0.25 was allowed and predicting no change gives 0.44. That supports a large change's direction, and not its size. The other quantities are unchecked. No measured shift was compared for Ge. Measured with Sc alone, in other stacks: −0.05 V for a whole film of its oxide, with fixed charge taken out (Adachi et al., ECS Transactions 11(4), 157, 2007).", "limits": "There is no silicon channel, gate metal or fixed charge, and the layer was put at the interface by hand. The potentials have no explicit long-range electrostatics. PET-MAD's energies favour large dipoles more than r²SCAN's do, so it probably exaggerates differences between layers. The slab's free faces can set its gap. The melt's height is fixed by an assumed volume for each oxide, which the added thickness mostly repeats.", "note": "This is one small glass. Its step scatters from glass to glass by 0.6 to 1.2 V, depending on the layer, so only the mean of many is a prediction. A state's shares are as the DFT code divides it among the atoms, and another division would give other shares.", "zero_of_the_shifts": "The blank only adds HfO₂ to HfO₂, which should shift nothing, yet its vacuum step lies 0.26 ± 0.05 V from that of the stack with no layer, for an unknown cause. So the zero of these shifts is unsure by about that much, and those from the blank were mostly more negative than the measured ones. This layer's mean shift is negative from the blank and positive from the stack with no layer, so the calculation doesn't show which way it moves a threshold.", "threshold_shift_of_all_cells_V": {"mean": -0.05, "standard_error": 0.074, "cells": 128, "mean_from_the_stack_with_no_layer": 0.215}, "r2SCAN": {"vacuum_step_hafnia_less_silica_eV": -1.407, "slab_gap_eV": 4.175, "highest_filled_state_shares": {"O": 0.95, "Si": 0.0, "Hf": 0.01, "Ge": 0.02, "Sc": 0.02}, "lowest_empty_state_shares": {"O": 0.4, "Si": 0.0, "Hf": 0.6, "Ge": 0.0, "Sc": 0.01}, "threshold_shift_V": -0.592, "largest_force_left_eV_per_angstrom": 0.436, "dopants": {"Ge": {"effective_coordination_number": 3.93, "oxygen_bond_angstrom": 1.757, "share_of_its_oxygens_on_Si": 0.14, "share_of_its_oxygens_on_Hf": 0.43}, "Sc": {"effective_coordination_number": 4.69, "oxygen_bond_angstrom": 2.07, "share_of_its_oxygens_on_Si": 0.22, "share_of_its_oxygens_on_Hf": 0.65}}, "Si_O_Si_bridges": 46, "oxygens_on_one_Si": 4, "O_O_bonds": 0}, "HSE06_on_that_structure": {"vacuum_step_hafnia_less_silica_eV": -1.49, "slab_gap_eV": 5.232}, "structure_from_the_learned_potentials": {"cell_angstrom": [10.5, 10.5, 29.0], "elements": "O O O O Si O O Si O O O Si O O Si O O Si O O O O O O O O O O Si O Si O Si O O Si O Si O O O O Si O Si O O Si O O Si Si Si O O Si O O O O O Si Si O Si Si O Si Si Si O O O O O O O O O O O Hf Hf O Hf Hf O O O O O O O O O O O O O Hf O Hf O Hf O O O Hf O O O O Hf O O O O O Hf O Hf O Hf Hf Hf Hf Hf Hf Hf Hf O O O Hf Hf O O Hf O O O Hf O Hf Ge O O O O Sc Sc O O Sc Sc Sc O O O O O Ge O Sc O", "tags": "101111010100111100110011010010011000100010010101010101110000000101001001112111112221212111222121222222121211122211112212112111112122122222221112111111111111111111111", "positions_angstrom": [[1.211, 1.922, 9.972], [8.316, 8.392, 5.518], [2.199, 5.559, 11.794], [0.968, 0.216, 12.037], [1.235, 1.788, 11.587], [9.698, 6.545, 13.043], [6.318, 6.711, 5.339], [4.022, 2.82, 12.871], [1.421, 1.264, 5.593], [5.69, 1.056, 10.343], [6.534, 1.057, 6.018], [5.37, 5.598, 6.031], [5.93, 8.915, 10.146], [4.075, 5.121, 9.768], [7.213, 9.002, 11.124], [10.444, 2.576, 12.162], [9.181, 1.003, 5.659], [1.27, 0.757, 8.89], [7.045, 10.252, 12.158], [7.864, 2.065, 11.296], [0.269, 9.429, 5.794], [5.67, 9.144, 5.826], [7.657, 7.623, 11.837], [3.303, 7.507, 9.104], [2.613, 5.385, 7.634], [4.422, 4.302, 12.284], [7.86, 4.992, 8.195], [8.038, 2.604, 7.376], [3.733, 5.454, 11.353], [3.978, 0.631, 5.794], [2.709, 4.539, 6.25], [9.286, 6.238, 10.189], [3.461, 8.132, 10.607], [3.137, 3.019, 6.547], [5.168, 0.045, 8.091], [8.206, 8.943, 8.418], [1.043, 9.817, 9.617], [0.126, 0.5, 6.177], [1.202, 4.577, 5.658], [2.591, 0.856, 7.963], [2.716, 2.239, 12.03], [9.595, 8.329, 7.839], [6.825, 8.054, 6.1], [4.316, 7.031, 11.474], [2.78, 1.459, 6.462], [3.698, 9.745, 10.322], [8.992, 4.563, 5.856], [9.191, 7.118, 11.548], [10.44, 6.802, 5.865], [3.514, 2.682, 14.378], [10.389, 5.257, 6.338], [0.92, 9.349, 11.156], [3.793, 6.082, 8.475], [10.157, 8.431, 11.513], [9.358, 3.722, 10.074], [6.529, 1.291, 11.725], [3.939, 5.173, 5.362], [8.042, 10.459, 7.852], [7.034, 8.044, 7.729], [0.086, 0.824, 7.789], [4.993, 6.322, 7.431], [9.786, 8.22, 6.224], [7.77, 4.099, 6.846], [8.359, 9.191, 9.984], [9.235, 4.966, 9.065], [5.091, 10.244, 9.657], [6.305, 4.276, 6.187], [5.329, 0.082, 6.468], [9.004, 3.198, 11.596], [7.97, 1.132, 6.741], [10.423, 5.112, 7.973], [2.108, 8.296, 11.522], [7.271, 6.898, 19.786], [9.159, 3.71, 16.226], [5.786, 7.066, 23.607], [1.974, 7.068, 19.806], [7.026, 3.763, 19.101], [7.55, 1.421, 18.747], [4.99, 0.039, 19.897], [9.591, 6.682, 16.1], [8.548, 1.814, 21.844], [1.828, 8.811, 23.233], [4.415, 0.063, 22.134], [2.772, 0.231, 16.276], [9.662, 3.564, 22.134], [5.89, 5.386, 19.465], [5.826, 5.309, 21.651], [7.319, 6.18, 14.62], [2.051, 0.18, 19.398], [10.164, 8.822, 17.823], [8.228, 7.06, 23.659], [2.976, 0.062, 23.658], [3.299, 5.313, 21.845], [1.03, 5.044, 14.524], [0.535, 7.064, 23.605], [9.829, 3.379, 20.01], [5.786, 3.562, 23.608], [0.578, 8.81, 21.648], [2.976, 3.562, 23.661], [1.828, 5.312, 23.233], [8.227, 0.062, 23.657], [7.08, 8.811, 23.234], [4.814, 8.782, 17.947], [1.828, 1.81, 23.233], [7.626, 8.953, 18.453], [0.576, 5.313, 21.647], [9.996, 0.012, 20.003], [3.574, 10.359, 18.063], [4.69, 7.074, 19.972], [3.299, 1.813, 21.844], [8.55, 8.811, 21.844], [8.548, 5.313, 21.843], [8.673, 7.128, 18.228], [8.011, 1.82, 14.016], [4.476, 5.213, 18.048], [0.454, 0.485, 14.995], [8.227, 3.564, 23.661], [5.826, 1.804, 21.651], [9.025, 0.268, 14.528], [0.576, 1.803, 21.649], [0.943, 8.75, 19.474], [8.384, 0.254, 16.312], [7.079, 1.81, 23.235], [5.98, 8.595, 19.575], [0.417, 4.863, 16.297], [0.882, 5.449, 19.541], [0.792, 1.82, 19.625], [8.764, 3.293, 18.227], [4.413, 3.563, 22.137], [5.761, 1.998, 19.499], [2.976, 7.062, 23.658], [5.827, 8.81, 21.651], [4.306, 1.849, 18.07], [9.665, 0.063, 22.132], [7.079, 5.312, 23.235], [3.299, 8.812, 21.844], [0.536, 3.564, 23.603], [4.414, 7.064, 22.134], [5.786, 0.063, 23.607], [0.535, 0.062, 23.605], [1.695, 3.19, 16.672], [8.868, 0.012, 18.156], [9.948, 7.166, 19.9], [9.664, 7.063, 22.132], [6.101, 5.788, 15.948], [1.881, 3.559, 19.493], [8.755, 8.801, 14.32], [10.122, 1.731, 18.012], [2.245, 8.681, 17.769], [1.242, 9.249, 15.994], [3.586, 7.009, 17.623], [1.836, 5.608, 17.636], [4.663, 3.617, 20.06], [7.827, 3.688, 14.529], [2.044, 1.813, 15.311], [3.225, 3.69, 17.996], [5.421, 1.957, 12.701], [1.578, 7.957, 14.695], [8.435, 4.218, 12.676], [6.166, 4.091, 15.616], [9.743, 5.217, 18.256], [8.799, 7.106, 14.567], [6.993, 6.117, 17.486], [1.366, 6.529, 13.321], [4.659, 6.743, 15.946]]}, "structure_after_r2SCAN": {"cell_angstrom": [10.5, 10.5, 29.0], "elements": "O O O O Si O O Si O O O Si O O Si O O Si O O O O O O O O O O Si O Si O Si O O Si O Si O O O O Si O Si O O Si O O Si Si Si O O Si O O O O O Si Si O Si Si O Si Si Si O O O O O O O O O O O Hf Hf O Hf Hf O O O O O O O O O O O O O Hf O Hf O Hf O O O Hf O O O O Hf O O O O O Hf O Hf O Hf Hf Hf Hf Hf Hf Hf Hf O O O Hf Hf O O Hf O O O Hf O Hf Ge O O O O Sc Sc O O Sc Sc Sc O O O O O Ge O Sc O", "tags": "101111010100111100110011010010011000100010010101010101110000000101001001112111112221212111222121222222121211122211112212112111112122122222221112111111111111111111111", "positions_angstrom": [[1.424, 1.852, 10.065], [8.316, 8.392, 5.518], [2.12, 5.467, 11.427], [0.976, 0.115, 12.021], [1.211, 1.698, 11.664], [9.63, 6.463, 12.87], [6.318, 6.711, 5.339], [4.035, 2.876, 13.092], [1.421, 1.264, 5.593], [5.538, 1.025, 10.439], [6.534, 1.057, 6.018], [5.37, 5.598, 6.031], [5.834, 8.892, 10.134], [4.204, 5.114, 9.725], [7.12, 8.99, 11.097], [10.332, 2.412, 12.092], [9.181, 1.003, 5.659], [1.27, 0.757, 8.89], [6.977, 10.221, 12.152], [7.754, 2.036, 11.108], [0.269, 9.429, 5.794], [5.67, 9.144, 5.826], [7.567, 7.591, 11.765], [3.281, 7.493, 9.079], [2.613, 5.385, 7.634], [4.28, 4.277, 12.305], [7.86, 4.992, 8.195], [8.038, 2.604, 7.376], [3.697, 5.405, 11.26], [3.978, 0.631, 5.794], [2.709, 4.539, 6.25], [9.236, 6.252, 10.112], [3.417, 8.095, 10.582], [3.137, 3.019, 6.547], [5.168, 0.045, 8.091], [8.206, 8.943, 8.418], [0.967, 9.811, 9.572], [0.126, 0.5, 6.177], [1.202, 4.577, 5.658], [2.591, 0.856, 7.963], [2.532, 2.129, 12.573], [9.595, 8.329, 7.839], [6.825, 8.054, 6.1], [4.228, 6.994, 11.492], [2.78, 1.459, 6.462], [3.611, 9.715, 10.3], [8.992, 4.563, 5.856], [9.098, 7.116, 11.454], [10.44, 6.802, 5.865], [3.671, 2.823, 14.654], [10.389, 5.257, 6.338], [0.86, 9.297, 11.091], [3.793, 6.082, 8.475], [10.072, 8.422, 11.455], [9.399, 3.69, 10.024], [6.477, 1.286, 11.77], [3.939, 5.173, 5.362], [8.042, 10.459, 7.852], [7.034, 8.044, 7.729], [0.086, 0.824, 7.789], [4.993, 6.322, 7.431], [9.786, 8.22, 6.224], [7.77, 4.099, 6.846], [8.28, 9.21, 9.984], [9.235, 4.966, 9.065], [5.012, 10.241, 9.656], [6.305, 4.276, 6.187], [5.329, 0.082, 6.468], [8.94, 3.1, 11.485], [7.97, 1.132, 6.741], [10.423, 5.112, 7.973], [2.015, 8.208, 11.421], [7.592, 6.619, 19.4], [9.229, 3.478, 15.851], [6.224, 6.814, 23.147], [2.326, 6.753, 19.197], [7.263, 3.512, 18.368], [7.995, 1.193, 18.683], [5.326, -0.196, 19.435], [9.627, 6.454, 15.793], [8.987, 1.562, 21.384], [2.267, 8.559, 22.773], [4.853, -0.19, 21.674], [2.838, 0.12, 15.832], [10.1, 3.312, 21.674], [6.153, 5.108, 18.988], [6.265, 5.057, 21.191], [7.283, 6.0, 14.344], [2.435, -0.052, 18.951], [10.434, 8.638, 17.372], [8.666, 6.808, 23.199], [3.414, -0.19, 23.198], [3.738, 5.06, 21.385], [1.09, 4.89, 14.044], [0.973, 6.812, 23.145], [10.315, 3.196, 19.565], [6.224, 3.31, 23.148], [1.016, 8.558, 21.188], [3.414, 3.31, 23.201], [2.266, 5.06, 22.773], [8.665, -0.191, 23.197], [7.519, 8.559, 22.774], [5.06, 8.587, 17.494], [2.267, 1.558, 22.773], [7.93, 8.718, 18.057], [1.015, 5.06, 21.187], [10.404, -0.279, 19.577], [3.859, 10.193, 17.529], [5.004, 6.825, 19.492], [3.737, 1.561, 21.384], [8.989, 8.559, 21.384], [8.986, 5.061, 21.383], [8.922, 6.878, 17.885], [7.876, 1.648, 13.696], [4.614, 4.903, 17.665], [0.359, 0.281, 14.742], [8.665, 3.311, 23.201], [6.265, 1.552, 21.191], [8.903, 0.13, 14.356], [1.014, 1.551, 21.189], [1.266, 8.492, 19.015], [8.36, 0.35, 16.147], [7.517, 1.558, 22.775], [6.255, 8.369, 19.095], [0.503, 4.679, 15.822], [1.259, 5.066, 19.002], [1.246, 1.611, 19.146], [9.1, 3.004, 17.844], [4.852, 3.311, 21.677], [6.075, 1.764, 19.015], [3.414, 6.809, 23.198], [6.265, 8.558, 21.191], [4.633, 1.629, 17.527], [10.103, -0.189, 21.672], [7.517, 5.06, 22.775], [3.737, 8.56, 21.384], [0.974, 3.312, 23.143], [4.852, 6.812, 21.674], [6.225, -0.189, 23.147], [0.973, -0.19, 23.145], [1.566, 2.948, 16.121], [9.173, -0.203, 17.86], [10.322, 6.934, 19.441], [10.103, 6.81, 21.672], [6.081, 5.64, 15.667], [2.322, 3.267, 18.717], [8.587, 8.666, 14.263], [10.468, 1.438, 17.62], [2.498, 8.501, 17.306], [1.324, 9.098, 15.677], [3.738, 6.791, 17.404], [2.037, 5.349, 17.029], [5.123, 3.363, 19.676], [7.77, 3.505, 14.348], [1.973, 1.587, 14.802], [3.523, 3.444, 16.851], [5.366, 1.97, 12.761], [1.525, 7.845, 14.321], [8.381, 4.133, 12.547], [6.1, 3.925, 15.376], [10.004, 4.952, 17.85], [8.728, 6.96, 14.373], [7.04, 6.043, 17.135], [1.298, 6.47, 12.965], [4.618, 6.538, 15.6]]}, "run_times": ["melt and quench of 2 cells with the learned potential PET-MAD, 64 runs (165 atoms): 1,991 to 5,880 s each on 4 vCPUs (AMD EPYC, Intel Xeon).", "r²SCAN relaxation, 128 runs (165 atoms): 129 to 1,307 s each on 16 vCPUs (AMD EPYC, Intel Xeon).", "HSE06 single point, 4 runs (165 atoms): 437 to 1,139 s each on 16 vCPUs (AMD EPYC, Intel Xeon)."]}